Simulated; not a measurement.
{"formula": "LaInO3", "space_group": "Pnma", "property": "point defect", "of": {"defect": "Cl on O's site", "site": ["O", "4c", 0.4552, 0.25, 0.6129]}, "method": {"name": "HSE06 supercell at one k-point, with the atoms held where r²SCAN left them after a search in PBEsol, and corrected for its size", "program": "VASP 6.6.1, with our DFT code for the band gap and the permittivities, and pydefect 0.10.1 for the correction", "known_error": "Twenty donors' levels were 0.13 eV from measured ones on average, but the eight deeper than 0.1 eV were 0.3 off and the worst 1.2."}, "notes": ["Only the nearest neighbours are listed, so longer bonds may be left out.", "The remaining notes are on the crystal's structure and ground state.", "The gap in r²SCAN is typically 20 to 30% too narrow, by our tests."], "caution": "Some of these results are doubtful; see the notes after them.", "structure": {"cell": {"a": 5.95, "b": 8.251, "c": 5.735}, "sites": [["La", "4c", 0.0533, 0.25, 0.4845], ["In", "4a", 0, 0, 0], ["O", "4c", 0.4552, 0.25, 0.6129], ["O", "8d", 0.1983, 0.5597, 0.696]], "relaxed_in": "r²SCAN", "starting_structure": "a measured one from the Crystallography Open Database"}, "values": {"host_band_gap_eV": 4.3, "stable_charges": [1, 0], "transition_levels": [{"charges": "+1/0", "above_valence_band_eV": 4.29, "below_conduction_band_eV": 0.01, "kind": "shallow donor"}]}, "ground_state": {"method": "r²SCAN", "program": "our DFT code", "energy_above_hull_meV_per_atom": 0, "magnetic_order": "none"}, "notes_on_the_results": {"notes": ["Charges from +1 to −1 were calculated, in a supercell of 80 atoms whose images lie 11.5 Å apart. There, at one mean-value k-point, away from Γ, VASP relaxed ten defect structures with PBEsol, and then, with r²SCAN, the best at each charge that the defect held. A relaxation stops, often at its first step in the second functional, once it is predicted to gain under 4 meV more in the first or 8 meV in the second, and that gain is counted. One that runs out of steps may have up to 50 meV left. The size correction (after Kumagai and Oba) uses a static permittivity of 22 to 28 by axis. Of two sites it is on the one that is lowest at a charge of +1, by 0.03 eV in PBEsol. Its other charges were started only there, and on another site its levels may differ.", "VASP then ran HSE06 on three of the defect's structures and on the perfect cell, with the atoms held. Those are the states that were stable in r²SCAN or might become so, and the hybrid hasn't tested any other charge. The valence-band top is the perfect cell's highest level, moved by r²SCAN's step from its k-point to the true top, and the gap of 4.3 eV is HSE06's by our DFT code.", "As the Fermi level rises through the gap, the defect's charge goes from +1 to 0. (+1/0) is shallow: no deeper state of its electron was found, and a hydrogen-like model with a calculated band mass of 0.47 free-electron masses binds it by roughly 0.011 eV. No negative state was found to be stable in the gap (though the crossing (+1/−1) lies only 0.28 eV inside the conduction band).", "Counting from the valence-band top, the study from r²SCAN's energies, in the same gap, has (+1/0) shallow, about 0.011 eV from the conduction-band bottom by a hydrogen-like model.", "At a charge of +1, it has 2 In at 2.48 Å and 4 La at 2.70 to 3.53 Å, where O had 2 In at 2.18 Å and 3 La at 2.38 to 3.48 Å.", "In HSE06 some of the charge is in a band at a charge of 0, so that state is left out.", "At a charge of −1 the extra electrons spread widely from each of the search's usual starting structures that settled in PBEsol, whose conduction band lies too low. So four distorted starting structures were relaxed again at a k-point where that band lies 0.55 eV higher. The lowest structure that kept those electrons localised was relaxed in r²SCAN at the usual k-point, and kept them there too.", "These further numbers aren't settled. A state at a charge of 0 isn't counted, since some of the charge is in a band. If it is counted, then by HSE06's own states, at +1, 0 and −1, (+1/0) lies 0.24 eV inside the conduction band. The energy of so spread an electron depends on the cell. At its one k-point, the perfect crystal's lowest empty level lies 0.48 eV above the conduction-band bottom, and the electron gains up to 0.12 eV by exchange with itself.", "A shallow level's depth isn't the hybrid's own, since the model takes its mass and permittivity from the study in r²SCAN. HSE06 often makes so wide a gap too narrow, by a few tenths of an eV or, in the widest, by over 2 eV, so levels may lie further from one edge or both than is given, and one just inside the true gap may be missed.", "The remaining notes are on the crystal's structure and ground state.", "Only estimates put some other structures of this formula higher, so one may still be lower. They rest partly on a stored DFT result in our DFT code's r²SCAN, and partly on structures that a learned potential relaxed, and DFT didn't."]}, "run_times": {"this_property": ["Our DFT code, r²SCAN single point (20 atoms, 36 k-points): 11 s on 4 vCPUs (Intel Xeon 6975P-C).", "Our DFT code, HSE06 single point with band energies (20 atoms, 24 k-points, bands at 2 k-points): 52 s on 16 vCPUs (AMD EPYC).", "Our DFT code, r²SCAN single point with band energies (20 atoms, 64 k-points, bands at 4 k-points): 9 s on 4 vCPUs (AMD EPYC 9R45).", "Our DFT code, r²SCAN DFPT Γ-point phonons, permittivity and Born charges with their ground state (20 atoms, 36 k-points, further k-points of its own for the field's response): 1.9 min on 4 vCPUs (AMD EPYC 9R45).", "pydefect, finite-size charge corrections, 13 runs: 2 to 4 s each on 4 vCPUs (AMD EPYC), summing to 31 s.", "Its runs, timed or not, include those on the perfect crystal, and the semilocal search for the defect's structures."]}}